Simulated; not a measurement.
{"formula": "Eu3VO6", "space_group": "Cmc2_1", "property": "electric field gradients and quadrupole couplings", "method": {"name": "r²SCAN", "program": "dft", "known_error": "In our tests on 74 crystals, none a known magnet or with a U, 83 quadrupole couplings lay typically 10% from the measured ones, but small ones can be far off, and in four salts with nearly degenerate d orbitals Fe's Mössbauer splittings were mostly 1.6 to 3 times too large."}, "notes": ["The gradients are for atoms at rest. Vzz is the tensor's principal value of largest size. A coupling is the size of eQVzz/h, for the isotope's tabulated quadrupole moment Q (Stone, IAEA, INDC(NDS)-0833, 2021). A site's number counts its element's sites in the structure's order.", "Spin–orbit coupling is left out, which can move the gradients at and beside Eu. In our tests it moved some heavy elements' by next to nothing, and Bi's in Bi₂Se₃ by over half.", "The gradients are those of the magnetic state, whose order, uneven filling of the orbitals or slight distortion can give a site a gradient or an asymmetry that the structure's symmetry forbids. Where it makes a site's atoms differ, the largest is given. An NQR line leaves out the hyperfine field of that order, which would split it.", "The remaining notes are on the crystal's structure and ground state.", "r²SCAN can make the volume of a compound of divalent Eu 5% too small. It also binds trivalent Eu too weakly, by about 0.6 eV for each Eu atom beyond its usual error, in our test against measurement.", "r²SCAN can choose the wrong magnetic order in a metal."], "caution": "Some of these results are doubtful; see the notes after them.", "values": {"sites": {"Eu1": {"Vzz_1e21_V_per_m2": null}, "Eu2": {"Vzz_1e21_V_per_m2": null}, "V": {"Vzz_1e21_V_per_m2": -3.76, "asymmetry": 0.05, "Vzz_axis": "towards a neighbouring O", "isotope": "51V", "quadrupole_coupling_size_MHz": 4.73, "highest_NQR_line_MHz": 1.01}, "O1": {"Vzz_1e21_V_per_m2": 1.56, "asymmetry": 0.16, "isotope": "17O", "quadrupole_coupling_size_MHz": 0.965, "highest_NQR_line_MHz": 0.288}, "O2": {"Vzz_1e21_V_per_m2": 0.95, "asymmetry": 0.12, "isotope": "17O", "quadrupole_coupling_size_MHz": 0.587, "highest_NQR_line_MHz": 0.176}, "O3": {"Vzz_1e21_V_per_m2": 1.45, "asymmetry": 0.27, "isotope": "17O", "quadrupole_coupling_size_MHz": 0.897, "highest_NQR_line_MHz": 0.265}, "O4": {"Vzz_1e21_V_per_m2": -0.77, "asymmetry": 0.58, "isotope": "17O", "quadrupole_coupling_size_MHz": 0.475, "highest_NQR_line_MHz": 0.135}}}, "structure": {"cell": {"a": 9.215, "b": 11.691, "c": 5.65}, "sites": [["Eu", "4a", 0, 0.0985, 0], ["Eu", "8b", 0.1976, 0.3994, 0.0296], ["V", "4a", 0, 0.3073, 0.5724], ["O", "4a", 0, 0.2922, 0.2646], ["O", "4a", 0, 0.4494, 0.6687], ["O", "8b", 0.1472, 0.245, 0.7129], ["O", "8b", 0.1595, 0.011, 0.2667]], "relaxed_in": "r²SCAN", "starting_structure": "a guess, made by putting other elements into another crystal's structure, and relaxing or resizing it with learned potentials"}, "ground_state": {"method": "r²SCAN", "program": "dft", "energy_above_hull_meV_per_atom": 0, "magnetic_order": "ferromagnetic"}, "notes_on_the_results": {"notes": ["In 10²¹ V/m², Vzz comes out as +9.76 (asymmetry 0.44) at Eu1 and +9.94 (asymmetry 0.97) at Eu2. That isn't given as a value, since the f shell isn't half full, and this calculation can't be relied on for which of its orbitals are filled.", "Among the atoms of V, Vzz lies along 2 different directions.", "By Löwdin's projections, V's d orbitals hold 3.31 electrons, and dxy + dx²−y² − (dxz + dyz)/2 − dz² is −0.03, with z along the axis of Vzz. These counts move charge from anions to cations, so they compare only between sites with like neighbours, and to about 0.03 electron. A positive imbalance makes Vzz more positive, but uneven p orbitals, which aren't counted, often outweigh it.", "At O1, O2, O3 and O4, a coarser mesh of k-points may change the gradient by up to a quarter, or by 0.04 × 10²¹ V/m² where it is small.", "Where the asymmetry is near 1, Vzz's sign and axis say little.", "The remaining notes are on the crystal's structure and ground state.", "Its Eu has a moment of about 6 μB, which marks it as trivalent, or nearly so. The real trivalent ion has no moment in its ground state, since its orbital moment, which is left out here, cancels its spin. r²SCAN also puts its one empty majority-spin 4f level at or just above the Fermi level, which closes any real gap or makes it far too narrow.", "r²SCAN puts europium's filled 4f states too high, which often closes a gap, and then makes its magnetic order unreliable. In that functional the crystal's electrons nearly fill whole bands, so the real one may well be a semiconductor."]}, "run_times": {"this_property": ["r²SCAN single point with electric field gradients, 2 runs (20 atoms, spin-polarised): 5.2 min (288 k-points) and 10 min (588 k-points) on 16 vCPUs (Intel Xeon).", "r²SCAN single point (20 atoms, 288 k-points, spin-polarised): 6.8 min on 16 vCPUs (Intel Xeon).", "Together these used 5.9 vCPU-hours."]}}